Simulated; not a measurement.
{"formula": "FeCoGa2", "space_group": "P4/mmm", "property": "altermagnetism and spin splitting", "method": {"name": "r²SCAN", "program": "dft", "known_error": "Its classing of a given order agreed with a second analysis for all 137 antiferromagnets in our tests, so it is as sure as the calculated order and structure."}, "notes": ["In the calculated order, spins are opposed in all of the Co–Co pairs at 2.79 Å and in all of the Fe–Fe pairs at 2.79 Å. The real crystal's pattern can be another.", "The remaining notes are on the crystal's structure and ground state.", "r²SCAN puts the magnetic metals Cr, Fe and Co too low in energy beside many of their compounds, so one that has been made can seem unstable, most of all where that element is among its competing phases.", "r²SCAN can give a metal moments that are too large, or that the real one lacks, and can choose the wrong order."], "caution": "The crystal's structure or ground state is in some doubt; see the notes after the results.", "values": {"is_altermagnet": false, "largest_spin_moment_within_a_sphere_μB": 2.37}, "structure": {"cell": {"a": 2.786, "c": 6.301}, "sites": [["Fe", "1a", 0, 0, 0], ["Co", "1b", 0, 0, 0.5], ["Ga", "2h", 0.5, 0.5, 0.2623]], "relaxed_in": "r²SCAN", "starting_structure": "a calculated one from the Alexandria database"}, "ground_state": {"method": "r²SCAN", "program": "dft", "energy_above_hull_meV_per_atom": 93, "magnetic_order": "antiferromagnetic", "kind_of_order_is_decided_in_this_method": false}, "notes_on_the_results": {"notes": ["It isn't an altermagnet, since a translation takes one spin's atoms to the other's, which makes the two spins' bands the same at every k-point. None of the orders that were searched is one.", "The remaining notes are on the crystal's structure and ground state.", "Learned potentials relaxed some other structures of this formula and put them higher, and DFT didn't calculate them, so one may still be lower.", "The magnetic order is undecided, since the lowest states are too close to rank with confidence.", "Against the structure on which the magnetic orders were first compared, the lowest one's relaxation strains the crystal by up to 3.3% and shifts atoms by up to 0.05 Å."]}}